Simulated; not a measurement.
{"formula": "SrAg2ZnF8", "space_group": "P-1", "property": "band gap and magnetic moments under pressure", "method": {"name": "r²SCAN, from cells of slightly less and more volume with the shape and atoms relaxed, at 0 K", "program": "dft", "known_error": "In our tests of r²SCAN on nine mostly stiff crystals without moments, the gap's dE/d ln V was on average 1.0 eV from the measured one and its dE/dP 7 meV per GPa, though a soft crystal's error per GPa can be many times that, and those tests say nothing of a magnet's slopes."}, "notes": ["The remaining notes are on the crystal's structure and ground state.", "r²SCAN can choose the wrong magnetic order, or give one to a crystal that really has none."], "caution": "Some of these results are doubtful; see the notes after them.", "values": {"gap_slope_with_pressure_meV_per_GPa": 22.1, "gap_slope_with_log_volume_eV": -0.97, "least_direct_gap_slope_with_log_volume_eV": -0.97, "log_moment_slope_with_log_volume": -0.02, "hydrostatic_bulk_modulus_GPa": 43.9}, "structure": {"cell": {"a": 4.373, "b": 5.242, "c": 7.431, "alpha": 84.18, "beta": 90.22, "gamma": 87.61}, "sites": [["Ag", "2i", 0.4755, 0.4891, 0.2697], ["Sr", "1a", 0, 0, 0], ["Zn", "1b", 0, 0, 0.5], ["F", "2i", 0.1198, 0.7671, 0.3007], ["F", "2i", 0.1343, 0.766, 0.7356], ["F", "2i", 0.3532, 0.2307, 0.4852], ["F", "2i", 0.4443, 0.2599, 0.9619]], "relaxed_in": "r²SCAN", "starting_structure": "a calculated one from the Alexandria database"}, "ground_state": {"method": "r²SCAN", "program": "dft", "energy_above_hull_meV_per_atom": 60, "band_gap_eV": 1.13, "magnetic_order": "antiferromagnetic"}, "notes_on_the_results": {"notes": ["With 2% less and more volume (steps of 0.02 in ln V), and the shape and atoms relaxed, in the same magnetic order, the pressure changes by +0.98 and −0.78 GPa, which is a bulk modulus of 43.9 GPa. Each 1% of volume changes a by 0.91%, b by 0.16% and c by −0.03%, and the angles too.", "The r²SCAN gap changes by +20 meV when squeezed and by −18 meV when stretched, so dE/d ln V is −0.97 eV and dE/dP is 22.1 meV per GPa.", "The gap stays direct, so the least direct gap has nearly the same slope.", "The integral of the spin density's size, which is 0.18 μB per atom, changes by +0.03% when squeezed and by −0.03% when stretched, so d ln m/d ln V is −0.02.", "A slope of under 1 eV in the volume is within the method's error, so even its sign is unsure.", "The remaining notes are on the crystal's structure and ground state.", "Without a U, the gap in r²SCAN of a compound with moments on an open d shell can be several times too narrow."]}, "run_times": {"this_property": ["r²SCAN relaxation in a fixed cell, 11 runs (24 atoms, 128 k-points, spin-polarised): from 28 s (2 steps) to 69 s (4 steps) on 16 vCPUs (AMD EPYC), summing to 10 min.", "r²SCAN single point with band energies, 3 runs (24 atoms, 128 k-points, bands at 69 k-points, spin-polarised): 37 to 44 s each on 16 vCPUs (AMD EPYC), summing to 2.0 min.", "Together these used 3.3 vCPU-hours."]}}